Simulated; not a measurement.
{"formula": "Sc2SiTe", "space_group": "R-3m", "property": "electron–phonon coupling and superconductivity", "method": {"name": "Harmonic phonons and their coupling to the electrons by linear response in r²SCAN, without spin–orbit coupling, and then the isotropic Eliashberg equations, with an assumed μ* of 0.13, the conventional value (arXiv:cond-mat/9604124), which we take at the phonons' root mean square energy", "program": "dft", "known_error": "In our tests on 39 superconductors it gave 0.3 to 5.5 times the measured transition temperature, and typically 1.3 times, on 20 its λ was typically 1.5 times the value inferred from experiment, and a few metals that hardly superconduct, or don't, got transitions of up to 12 K."}, "notes": ["The mesh of phonons stands for a supercell 11 Å wide. The electrons' smearing of 0.4 eV, with which the phonons were calculated, can hide a weak charge-density wave. For the sums over the Fermi surface, the phonons and their coupling were interpolated onto a much denser mesh.", "With an eighth of the points on the mesh for the Fermi surface, λ comes out within 1%. The full mesh's density of states is within 3% of the converged one. The phonons' own mesh wasn't refined. At q = (0, 0, 1.5) and q = (0.5, 0, 0.5) in the reciprocal axes of the cell that is given, where a distortion would double the primitive cell, the phonons are merely interpolated, so an instability there could be missed.", "A transition temperature of zero means that none was found down to 0.1 K."], "structure": {"cell": {"a": 3.994, "c": 20.122}, "sites": [["Sc", "6c", 0, 0, 0.2613], ["Si", "3a", 0, 0, 0], ["Te", "3b", 0, 0, 0.5]], "relaxed_in": "r²SCAN", "starting_structure": "a calculated one from the Alexandria database"}, "values": {"electron_phonon_coupling_lambda": 0.11, "lambda_by_the_element_that_moves": {"Sc": 0.04, "Si": 0.04, "Te": 0.02}, "three_lowest_branches_share_of_lambda_percent": 23, "most_strongly_coupled_share_of_the_zone_that_gives_half_of_lambda_percent": 15, "superconducting_temperature_K": 0.0, "superconducting_temperature_at_other_mu_star_K": {"0.10": 0, "0.16": 0}, "superconducting_temperature_anisotropic_K": 0.0, "sommerfeld_coefficient_with_phonon_enhancement_mJ_per_K2_per_mol_of_formula_units": 1.5, "states_of_both_spins_at_fermi_level_per_eV_per_atom": 0.15, "plasma_energy_eV": 2.4, "root_mean_square_fermi_speed_1e6_m_per_s": 0.58, "coupling_weighted_logarithmic_mean_phonon_energy_meV": 22, "coupling_weighted_root_mean_square_phonon_energy_meV": 28, "lambda_times_mean_square_phonon_energy_meV2": 84, "phonon_energy_below_which_half_of_lambda_lies_meV": 28, "highest_phonon_energy_meV": 43}, "ground_state": {"method": "r²SCAN", "program": "dft", "energy_above_hull_meV_per_atom": 45, "magnetic_order": "none"}, "run_times": {"this_property": ["r²SCAN single point (4 atoms, 108 k-points): 3 s on 4 vCPUs (Intel Xeon 6975P-C).", "r²SCAN relaxation, 2 runs (4 atoms, 3 steps): 6 s (500 k-points) and 11 s (2,704 k-points) on 4 vCPUs.", "r²SCAN DFPT electron–phonon coupling with its ground state, Boltzmann resistivity and Eliashberg equations (4 atoms, 432 k-points, 16-point q-mesh, 8,192-point fine k- and q-mesh): 15 min on 16 vCPUs (Intel Xeon).", "Together these used 4.0 vCPU-hours."]}}